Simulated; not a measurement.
{"formula": "RbNaBeI4", "space_group": "P2_1/m", "property": "relaxed structure and formation energy", "method": {"name": "r²SCAN+rVV10", "program": "our DFT code"}, "notes": ["A learned potential took the relaxation's first steps, and DFT finished it. No distortion of lower symmetry was looked for, except any that an order of spins or orbitals brings, so the crystal may be unstable against one.", "The values with spin–orbit coupling rest on a further run, with no atom moved. All the others leave it out. In our tests on six compounds, our DFT code and VASP differed by 0.01 eV per atom on average in the coupling's effect on the formation energy.", "The hull is built from a list of measured and predicted phases of these elements, in the same method. Most of those were relaxed by a learned potential and then loosely by DFT, which in a few left the potential's cell as it was.", "A label such as I1 counts that element's sites, in the structure's order.", "The formation energy is relative to bcc Rb, bcc Na, hcp Be and solid I₂.", "Our list of phases has no other structure of this formula, so none was compared.", "The gap of a halide in r²SCAN+rVV10 is typically 25 to 35% too narrow, by our tests.", "With spin–orbit coupling a gap in r²SCAN+rVV10 is usually too narrow, so it needn't be nearer the real one than the gap without."], "structure": {"cell": {"a": 7.254, "b": 7.843, "c": 9.549, "beta": 108.54}, "sites": [["Rb", "2e", 0.2457, 0.25, 0.4359], ["Na", "2e", 0.2703, 0.25, 0.9443], ["Be", "2e", 0.7073, 0.25, 0.8163], ["I", "2e", 0.8905, 0.25, 0.6417], ["I", "2e", 0.9191, 0.25, 0.067], ["I", "4f", 0.5053, 0.5033, 0.2274]], "relaxed_in": "r²SCAN+rVV10", "before_relaxation": {"source": "a calculated one from the Alexandria database", "space_group": "P2_1/m", "cell": {"a": 7.482, "b": 8.075, "c": 9.782, "beta": 108.1}, "sites": [["Rb", "2e", 0.2439, 0.25, 0.4348], ["Na", "2e", 0.2699, 0.25, 0.9452], ["Be", "2e", 0.7127, 0.25, 0.8178], ["I", "2e", 0.8948, 0.25, 0.6492], ["I", "2e", 0.9187, 0.25, 0.0618], ["I", "4f", 0.4948, 0.5094, 0.2248]]}}, "values": {"formation_energy_eV_per_atom": -1.192, "energy_above_hull_meV_per_atom": 15, "cohesive_energy_eV_per_atom": 2.86, "band_gap_eV": 4.36, "gap_is_direct": true, "least_direct_gap_eV": 4.36, "density_g_per_cm3": 4.03, "volume_Å3_per_atom": 36.79, "magnetic_order": "none", "formation_energy_with_spin_orbit_eV_per_atom": -1.176, "band_gap_with_spin_orbit_eV": 4.15, "least_direct_gap_with_spin_orbit_eV": 4.15, "dimensions_of_bonding": 3, "is_polar": false, "nearest_neighbours_Å": {"Be–I": 2.4, "Na–I": 3.12, "Rb–I": 3.57}, "neighbours": {"Rb": "8 I at 3.57 to 4.05 Å [1 more I at 4.46 Å]", "Na": "6 I at 3.12 to 3.35 Å [NaI₆ trigonal prism]", "Be": "4 I (1 at 2.40, 2 at 2.43 and 1 at 2.44 Å) [BeI₄ tetrahedron]", "I1": "1 Be at 2.44 Å, 1 Na at 3.30 Å and 3 Rb (1 at 3.70 and 2 at 4.05 Å)", "I2": "1 Be at 2.40 Å, 1 Na at 3.12 Å and 1 Rb at 3.57 Å", "I3": "1 Be at 2.43 Å, 2 Na at 3.28 and 3.35 Å and 2 Rb at 3.69 and 3.72 Å"}, "shortest_distances_of_other_pairs_Å": {"Na–Be": 3.74}, "lowest_mixture_of_other_formulas": [{"formula": "Rb2BeI4", "space_group": "P2_1/m", "share_of_atoms": 0.5, "formation_energy_eV_per_atom": -1.295, "structure_is_by_analogy": true}, {"formula": "NaI", "space_group": "Fm-3m", "share_of_atoms": 0.286, "formation_energy_eV_per_atom": -1.472, "structure_is_from": "the Materials Project"}, {"formula": "BeI2", "space_group": "I4_1/acd", "share_of_atoms": 0.214, "formation_energy_eV_per_atom": -0.65, "structure_is_from": "the Materials Project"}], "energy_above_that_mixture_meV_per_atom": 15}, "notes_on_the_results": {"notes": ["Through its 6 I, Na shares edges with 2 Na and 2 Be, and corners with 2 Be. Through its 4 I, Be shares edges with 2 Na, and corners with 2 Na. That count leaves out Rb.", "No moments survive from a start with parallel spins.", "The band gap is direct, at Γ."], "on_the_method": {"known_error": "On compounds with a large volume per atom in our tests, it missed measured formation enthalpies by 0.06 eV per atom and volumes by 1.7% on average. Its competing phases and elements may have used any of our builds. Put on one zero, their energies agreed within 0.13 meV per atom in nine of ten, but about one magnetic run in fifty ended in another state."}}, "run_times": {"relaxation_and_ground_state": ["The learned potential PET-MAD, first guess at the structure, which DFT may not use (14 atoms): 17 s on 4 vCPUs (AMD EPYC).", "Our DFT code, r²SCAN+rVV10 single point (14 atoms, 3×3×3 k-mesh, spin-polarised): 12 s on 16 vCPUs (Intel Xeon).", "Our DFT code, r²SCAN+rVV10 single point (14 atoms, 18 k-points): 12 s on 4 vCPUs (Intel Xeon).", "Our DFT code, r²SCAN+rVV10 relaxation, 2 runs (14 atoms): 14 s (3×3×3 k-mesh, 6 steps) and 16 s (80 k-points, 2 steps) on 16 vCPUs (Intel Xeon).", "Our DFT code, r²SCAN+rVV10 single point with band energies, 2 runs (14 atoms, 24 k-points): 9 s (bands at 12 k-points) and 23 s (bands at 75 k-points) on 16 vCPUs (Intel Xeon).", "Our DFT code, r²SCAN+rVV10+SOC single point with band energies, 2 runs (14 atoms, 18 k-points): 22 s (with a search for the band edges over many further k-points) and 43 s (bands at 12 k-points) on 16 vCPUs (Intel Xeon).", "Together these used 39 vCPU-minutes."]}}